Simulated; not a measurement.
{"formula": "CaHfCl6", "space_group": "P-31c", "property": "relaxed structure and formation energy", "method": {"name": "r²SCAN+rVV10", "program": "dft", "known_error": "On layered crystals in our tests, it missed measured formation enthalpies by 0.08 eV per atom and volumes by 1.9% on average. Its competing phases and elements may have used any of our builds. Put on one zero, their energies agreed within 0.13 meV per atom in nine of ten, but about one magnetic run in fifty ended in another state."}, "notes": ["A learned potential took the relaxation's first steps, and DFT finished it. No distortion of lower symmetry was looked for, except any that an order of spins or orbitals brings, so the crystal may be unstable against one.", "The values with spin–orbit coupling rest on a further run, with no atom moved. All the others leave it out.", "The hull is built from a list of measured and predicted phases of these elements, in the same method. Most of those were relaxed by a learned potential and then loosely by DFT, which in a few left the potential's cell as it was.", "In our tests the cohesive energies of 22 transition metals missed by 0.4 eV per atom on average, and a compound carries its elements' errors in proportion.", "Through its 6 Cl, Ca shares edges with 3 Hf. Through its 6 Cl, Hf shares edges with 3 Ca.", "The formation energy is relative to fcc Ca, hcp Hf and Cl₂ molecules.", "Our list of phases has no other structure of this formula, so none was compared.", "The gap of a halide in r²SCAN+rVV10 is typically 25 to 35% too narrow, by our tests."], "structure": {"cell": {"a": 6.687, "c": 11.598}, "sites": [["Ca", "2a", 0, 0, 0.25], ["Hf", "2c", "1/3", "2/3", 0.25], ["Cl", "12i", 0.0377, 0.3633, 0.1272]], "relaxed_in": "r²SCAN+rVV10", "before_relaxation": {"source": "a guess, made by putting other elements into another crystal's structure, and relaxing or resizing it with learned potentials", "space_group": "P-31c", "cell": {"a": 6.772, "c": 12.597}, "sites": [["Ca", "2a", 0, 0, 0.25], ["Hf", "2c", "1/3", "2/3", 0.25], ["Cl", "12i", 0.0444, 0.3637, 0.1366]]}}, "values": {"formation_energy_eV_per_atom": -2.416, "energy_above_hull_meV_per_atom": 0, "cohesive_energy_eV_per_atom": 4.51, "band_gap_eV": 4.62, "gap_is_direct": false, "least_direct_gap_eV": 4.74, "density_g_per_cm3": 3.19, "volume_Å3_per_atom": 28.07, "magnetic_order": "none", "formation_energy_with_spin_orbit_eV_per_atom": -2.415, "band_gap_with_spin_orbit_eV": 4.55, "least_direct_gap_with_spin_orbit_eV": 4.64, "dimensions_of_bonding": 2, "is_polar": false, "nearest_neighbours_Å": {"Hf–Cl": 2.46, "Ca–Cl": 2.72}, "neighbours": {"Ca": "6 Cl at 2.72 Å [CaCl₆ octahedron, angles 78 to 95°]", "Hf": "6 Cl at 2.46 Å [HfCl₆ octahedron]", "Cl": "1 Hf at 2.46 Å and 1 Ca at 2.72 Å"}, "shortest_distances_of_other_pairs_Å": {"Ca–Hf": 3.86}, "lowest_mixture_of_other_formulas": [{"formula": "HfCl4", "space_group": "P2/c", "share_of_atoms": 0.625, "formation_energy_eV_per_atom": -2.168, "structure_is_from": "the Materials Project"}, {"formula": "CaCl2", "space_group": "Pbca", "share_of_atoms": 0.375, "formation_energy_eV_per_atom": -2.808, "structure_is_by_analogy": true}], "energy_above_that_mixture_meV_per_atom": -8}, "notes_on_the_results": {"notes": ["The strongest bonds, judged by their lengths, form layers, and the shortest contact between those is Cl–Cl at 3.64 Å.", "The CaCl₂ in the mixture lies 10 meV per atom below a measured form, which is in space group Pnnm (COD 1011280).", "No moments survive from a start with parallel spins.", "The band gap is indirect, from Γ to M. The least direct gap lies at Γ."]}, "run_times": {"relaxation_and_ground_state": ["The learned potential PET-MAD, first guess at the structure, which DFT may not use (16 atoms): 10 s on 4 vCPUs (AMD EPYC).", "r²SCAN+rVV10 single point, 2 runs (16 atoms): 8 s (18 k-points) and 24 s (32 k-points, spin-polarised) on 4 vCPUs.", "r²SCAN+rVV10 relaxation, 2 runs (16 atoms): 8 s (144 k-points, 2 steps) and 10 s (32 k-points, 6 steps) on 16 vCPUs (AMD EPYC).", "r²SCAN+rVV10 single point with band energies (16 atoms, 32 k-points, bands at 24 k-points): 8 s on 16 vCPUs (AMD EPYC).", "r²SCAN+rVV10 single point with band energies (16 atoms, 32 k-points, bands at 9 k-points): 11 s on 4 vCPUs (AMD EPYC).", "r²SCAN+rVV10+SOC single point with band energies (16 atoms, 18 k-points, bands at 9 k-points): 10 s on 16 vCPUs (AMD EPYC).", "Together these used 13 vCPU-minutes."]}}